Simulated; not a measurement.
{"formula": "La2Pt4SnSi3", "space_group": "P-4m2", "property": "electric field gradients and quadrupole couplings", "method": {"name": "r²SCAN", "program": "our DFT code", "known_error": "In our tests on 74 crystals, 83 quadrupole couplings of various elements lay typically 10% from the measured ones, and within 25% four times in five, though small ones can be far off."}, "notes": ["The gradients are for atoms at rest. Vzz is the tensor's principal value of largest size. A coupling is the size of eQVzz/h, for the isotope's tabulated quadrupole moment Q (Stone, IAEA, INDC(NDS)-0833, 2021). A site's number counts its element's sites in the structure's order. The gradients are calculated with harder PAW data than usual, which can change the gradients at elements other than Pt by about a tenth.", "Spin–orbit coupling is left out, which can move the gradients at and beside Pt and Sn. In our tests it moved some heavy elements' by next to nothing, and Bi's in Bi₂Se₃ by over half."], "caution": "Some of these results are doubtful; see the notes after them.", "structure": {"cell": {"a": 4.366, "c": 10.152}, "sites": [["La", "2g", 0, 0.5, 0.2441], ["Pt", "1a", 0, 0, 0], ["Pt", "1b", 0.5, 0.5, 0], ["Pt", "2g", 0, 0.5, 0.6402], ["Sn", "1c", 0.5, 0.5, 0.5], ["Si", "1d", 0, 0, 0.5], ["Si", "2g", 0, 0.5, 0.8786]], "relaxed_in": "r²SCAN", "starting_structure": "a calculated one from the Alexandria database"}, "values": {"sites": {"La": {"Vzz_1e21_V_per_m2": 6.61, "asymmetry": 0.11, "isotope": "139La", "quadrupole_coupling_size_MHz": 32.9, "highest_NQR_line_MHz": 7.05}, "Sn": {"Vzz_1e21_V_per_m2": -15.0, "asymmetry": 0.0}, "Si1": {"Vzz_1e21_V_per_m2": -2.55, "asymmetry": 0.0}, "Si2": {"Vzz_1e21_V_per_m2": -0.73, "asymmetry": 0.07}}}, "ground_state": {"method": "r²SCAN", "program": "our DFT code", "energy_above_hull_meV_per_atom": 49, "magnetic_order": "none"}, "notes_on_the_results": {"notes": ["At Pt1, a coarser mesh of k-points changes the gradient by 15%.", "At Pt2, a coarser mesh of k-points changes the gradient by 14%.", "By Löwdin's projections, Pt1's d orbitals hold 8.99 electrons, and dxy + dx²−y² − (dxz + dyz)/2 − dz² is −0.01, with z along the axis of Vzz; Pt2's d orbitals hold 8.99 electrons, and dxy + dx²−y² − (dxz + dyz)/2 − dz² is −0.01, with z along the axis of Vzz; Pt3's d orbitals hold 8.97 electrons, and dxy + dx²−y² − (dxz + dyz)/2 − dz² is −0.02, with z along the axis of Vzz. These counts move charge from anions to cations, so they compare only between sites with like neighbours, and to about 0.03 electron. A positive imbalance makes Vzz more positive, but uneven p orbitals, which aren't counted, often outweigh it.", "The gradient at Pt1, Pt2 and Pt3 is what is left of large parts that cancel. In our repeats of gradients over 0.3 × 10²¹ V/m² that passed our other checks, our DFT code's and VASP's sizes differed by over a quarter at 3 of 36 sites of Pd and 12 of 55 of Pt.", "At La, Sn, Si1 and Si2, a coarser mesh of k-points may change the gradient by up to a quarter, or by 0.04 × 10²¹ V/m² where it is small."]}, "run_times": {"this_property": ["Our DFT code, r²SCAN single point with electric field gradients (10 atoms, 2,028 k-points, 800 eV cutoff): 76 s on 16 vCPUs (AMD EPYC).", "Our DFT code, r²SCAN single point with electric field gradients (10 atoms, 968 k-points, 800 eV cutoff): 2.5 min on 4 vCPUs (AMD EPYC).", "Our DFT code, r²SCAN single point (10 atoms, 486 k-points): 37 s on 4 vCPUs (AMD EPYC).", "Together these used 33 vCPU-minutes."]}}